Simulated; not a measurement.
{"formula": "LaPd2Ge2", "space_group": "I4/mmm", "property": "plasma frequency and Fermi velocity", "method": {"name": "r²SCAN", "program": "The DFT code and BoltzTraP2 26.3.1", "known_error": "In our tests on 28 metals, its plasma frequencies missed the measured ones by 13% in the median and were mostly too high, most of all in the magnets Fe and FeSn, at 1.7 and 2.6 times the measured."}, "notes": ["BoltzTraP2 interpolated the bands from 180 irreducible k-points. The sums over the Fermi surface are at 300 K, without spin–orbit coupling. The plasma frequency is Drude's, unscreened. All electrons are taken to have one mean free path λ, which isn't calculated. Correlations that make electrons heavier are left out."], "caution": "The crystal's structure or ground state is in some doubt; see the notes after the results.", "values": {"plasma_frequency_eV": 5.14, "rms_fermi_velocity_1e5_m_per_s": 6.15, "resistivity_times_mean_free_path_1e-16_ohm_m2": 12.3, "lowest_plasma_frequency_eV": 4.51, "highest_plasma_frequency_eV": 6.21, "resistivity_times_mean_free_path_along_best_axis_1e-16_ohm_m2": 8.83, "resistivity_times_mean_free_path_along_worst_axis_1e-16_ohm_m2": 15.3}, "structure": {"cell": {"a": 4.386, "c": 10.114}, "sites": [["La", "2a", 0, 0, 0], ["Pd", "4d", 0, 0.5, 0.25], ["Ge", "4e", 0, 0, 0.3758]], "relaxed_in": "r²SCAN", "starting_structure": "a calculated one from the Materials Project"}, "ground_state": {"method": "r²SCAN", "program": "dft", "energy_above_hull_meV_per_atom": 0, "magnetic_order": "none"}, "notes_on_the_results": {"notes": ["The plasma frequency is 4.51 eV in the ab plane and 6.21 along c, with a root mean square of 5.14.", "The resistivity times λ is 15.3 × 10⁻¹⁶ Ω m² in the ab plane and 8.83 along c, with a harmonic mean of 12.3.", "The remaining notes are on the crystal's structure and ground state.", "Learned potentials relaxed some other structures of this formula and put them higher, and DFT didn't calculate them, so one may still be lower."]}, "run_times": {"this_property": ["r²SCAN single point with band energies, 3 runs (5 atoms, 512 k-points): from 8 s (bands at 89 k-points) to 15 s (bands at 180 k-points) on 4 vCPUs (AMD EPYC), summing to 35 s.", "BoltzTraP2, band interpolation and Boltzmann transport, 2 runs (5 atoms, 4 bands): 8 s (89 irreducible k-points) and 8 s (180 irreducible k-points) on 4 vCPUs (AMD EPYC).", "Together these used 3.4 vCPU-minutes."]}}